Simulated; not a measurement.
{"formula": "La3MnFe8", "space_group": "R3m", "property": "magnetocrystalline anisotropy and orbital moments", "method": {"name": "r²SCAN with spin–orbit coupling, in the projected form, by second variation, summed by tetrahedra, without the spins' canting", "program": "dft", "known_error": "On 20 ferromagnetic metals in our tests, given their measured structures and orders, it had the measured easy direction for 16 and the anisotropy constant within a factor of two for 10, but another order can reverse its sign. r²SCAN has no unique form for spins that can tilt. On 60 random magnets with small cells, in the DFT code but with smearing, older PAW data and coarser k-meshes, the spin–orbit part in its multicollinear form, which we trust less, differed from the projected form's by a median of 21%, and had the other sign for 6."}, "notes": ["The anisotropy field is 2K/M, the magnetic hardness is √(K/μ₀M²), and the bound on the energy product is for a coercivity as large as that field.", "The anisotropy is for 0 K, and includes the dipolar energy. We haven't tested the orbital moments against measurements.", "An element's sites are numbered as they come in the structure.", "The remaining notes are on the crystal's structure and ground state.", "r²SCAN puts the magnetic metals Cr, Fe and Co too low in energy beside many of their compounds, so one that has been made can seem unstable, most of all where that element is among its competing phases.", "r²SCAN can give a metal moments that are too large, or that the real one lacks, and can choose the wrong order."], "values": {"anisotropy_constant_MJ_per_m3": 0.41, "anisotropy_energy_meV_per_magnetic_atom": 0.057, "easy_axis": "c", "direction_is_clear_of_the_k_point_error": true, "anisotropy_field_T": 0.82, "magnetic_hardness_parameter": 0.57, "bound_on_the_energy_product_kJ_per_m3": 319, "spin_magnetisation_T": 1.27, "orbital_moments_μB": {"spins along c": {"La1": -0.013, "La2": -0.022, "La3": -0.013, "Mn": -0.005, "Fe1": 0.018, "Fe2": 0.019, "Fe3": 0.042, "Fe4": 0.044}, "spins along a": {"La1": -0.014, "La2": -0.017, "La3": -0.014, "Mn": 0.0, "Fe1": 0.043, "Fe2": 0.05, "Fe3": 0.034, "Fe4": 0.039}}}, "structure": {"cell": {"a": 5.212, "c": 25.559}, "sites": [["La", "3a", 0, 0, 0], ["La", "3a", 0, 0, 0.1291], ["La", "3a", 0, 0, 0.5101], ["Mn", "3a", 0, 0, 0.6324], ["Fe", "3a", 0, 0, 0.3173], ["Fe", "3a", 0, 0, 0.8187], ["Fe", "9b", 0.1667, 0.8333, 0.904], ["Fe", "9b", 0.1703, 0.8297, 0.3972]], "relaxed_in": "r²SCAN", "starting_structure": "a guess, made by putting other elements into a known structure and scaling its cell"}, "ground_state": {"method": "r²SCAN", "program": "dft", "energy_above_hull_meV_per_atom": 196, "magnetic_order": "ferromagnetic"}, "notes_on_the_results": {"notes": ["Spin–orbit coupling is added to the collinear state by second variation. In r²SCAN the spin moments within atomic spheres are La1 −0.31, La2 −0.47, La3 −0.39, Mn 3.95, Fe1 2.73, Fe2 2.66, Fe3 2.69, Fe4 2.68 μB. The magnetic atoms are taken to be those of Mn, Fe1, Fe2, Fe3 and Fe4.", "The easy axis is c. Spins at right angles to it, along a, cost 0.057 meV per magnetic atom more, so K = 0.41 MJ/m³, to within about 0.04 from the k-points and how they are summed.", "In meV per magnetic atom, the energy along a less that along c is made of +0.068 from spin–orbit coupling in second variation with smearing, −0.007 from removing the smearing and −0.005 from the dipolar fields between the atoms (without a sample's shape). Half the change in each element's spin–orbit energy is La +0.099, Mn −0.004, Fe −0.028. That splits what two elements cause together equally between them, and would add up to the first part if second order were exact.", "Orbital moments are means over a site's atoms, projected on orthogonalised (Löwdin) atomic orbitals, in second variation, and positive where parallel to the atom's spin.", "The dipolar part is summed over the spin density of the run without spin–orbit coupling. It leaves out each atom's field on itself, taking an atom to be all the points that lie nearest to it. With touching spheres as the atoms, it would be −0.004 meV per magnetic atom, in place of −0.005.", "In its projected form, r²SCAN sees the spin density only along the direction that is being tested, so a tilt of the spins away from that direction has no exchange field. Symmetry lets the spins cant when they lie along some of these directions. The projected form leaves out the energy of that canting, which can exceed the whole anisotropy, and reverse its sign.", "The finest k-mesh has 5,292 points. The directions' energies are summed on it by tetrahedra, which have no smearing but converge more slowly with the k-mesh. The density, the spin and orbital moments and the elements' shares have a Gaussian smearing of 0.1 eV. The PAW data and the cutoff, of 561 eV, are the defaults of the DFT code."]}, "run_times": {"this_property": ["r²SCAN single point (12 atoms, 196 k-points, spin-polarised): 60 s on 8 vCPUs (Intel Xeon).", "NumPy and SciPy, dipolar sum over the spin density: 13 s on 8 vCPUs (Intel Xeon).", "r²SCAN single point with force-theorem magnetic anisotropy, continued from the converged state, 2 runs (12 atoms, 196 k-points, spin-polarised): 7.7 min (1,568-point k-mesh for the non-self-consistent bands) and 20 min (5,292-point k-mesh for the non-self-consistent bands) on 8 vCPUs (Intel Xeon).", "Together these used 3.8 vCPU-hours."]}}